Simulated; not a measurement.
{"formula": "Ba3V2Se8", "space_group": "R-3m", "property": "phonon spectrum", "method": {"name": "harmonic phonons by finite displacements in r²SCAN+rVV10", "program": "Our DFT code for the forces and phonopy 4.13 for the interpolation, with our own scripts for the force constants and sums", "known_error": "In our tests of r²SCAN, 11 of 136 crystals with a measured structure had an imaginary mode, and in 7 crystals whose lowest mode was at 20i to 73i cm⁻¹, VASP's lay within 9 cm⁻¹ of it."}, "notes": ["The force constants are from frozen waves at 4 distinct wavevectors, on a superlattice that is at least 13 Å across.", "The LO–TO splitting is from Born charges and ε∞ found by perturbation theory in our DFT code with r²SCAN.", "The optical frequencies at Γ are without the shift of the longitudinal modes.", "The zone's boundary is listed only where a wave doubles the cell.", "The dispersion's lines are in the reciprocal axes of the conventional cell, and run from Γ up to the wave that doubles the primitive cell. A point with * is interpolated, which is least sure for the lowest branches, and can make a real mode imaginary. At ζ = 0 the longitudinal modes have their shift for that direction.", "A negative frequency is an imaginary one.", "Wavevectors q are in the reciprocal axes of the conventional cell."], "caution": "Some of these results are doubtful; see the notes after them.", "values": {"has_imaginary_modes": true, "most_imaginary_frequency_cm-1": -33, "most_imaginary_at": "q = (0, 0, 3/2)", "highest_frequency_cm-1": 428, "optical_frequencies_at_gamma_cm-1": [-31, -31, 38, 48, 48, 51, 51, 52, 52, 53, 64, 64, 67, 71, 71, 82, 98, 98, 104, 106, 106, 106, 133, 133, 136, 136, 137, 139, 265, 266, 373, 373, 375, 375, 413, 416], "highest_longitudinal_frequency_at_gamma_cm-1": 427, "frequencies_at_zone_boundary_cm-1": {"q = (0, 0, 3/2)": [-33, -33, 28, 28, 29, 29, 41, 51, 51, 51, 54, 54, 60, 68, 68, 72, 72, 76, 82, 97, 97, 101, 106, 106, 108, 134, 134, 134, 134, 139, 144, 265, 266, 373, 373, 376, 376, 416, 428], "q = (0, 1/2, 1)": [-28, 4, 20, 40, 44, 48, 50, 56, 58, 59, 61, 63, 64, 68, 81, 86, 90, 91, 91, 95, 98, 99, 101, 106, 112, 118, 120, 127, 128, 140, 144, 259, 260, 372, 372, 389, 391, 409, 410], "q = (1/2, 0, 1/2)": [-27, -13, 21, 40, 41, 47, 50, 54, 55, 60, 60, 62, 65, 70, 78, 87, 88, 91, 91, 95, 95, 102, 104, 111, 113, 119, 120, 124, 125, 143, 143, 259, 259, 370, 373, 388, 393, 406, 410]}, "dispersion_cm-1": {"(ζ, 0, 0)": {"ζ = 0": [-31, -24, 0, 0, 0, 38, 48, 48, 51, 51, 52, 52, 53, 64, 67, 71, 71, 82, 85, 98, 98, 104, 106, 106, 112, 133, 133, 136, 136, 137, 139, 265, 266, 373, 375, 375, 392, 413, 416], "ζ = 3/4*": [-30, -9, 21, 26, 43, 46, 50, 52, 53, 56, 60, 61, 61, 69, 72, 75, 77, 82, 85, 90, 98, 99, 105, 108, 113, 127, 128, 130, 133, 139, 143, 261, 264, 372, 375, 382, 386, 411, 417], "ζ = 1*": [-33, -33, 19, 19, 37, 37, 40, 48, 50, 50, 52, 55, 55, 67, 67, 72, 72, 73, 91, 92, 97, 97, 106, 106, 115, 133, 133, 135, 135, 138, 146, 265, 266, 373, 373, 376, 376, 416, 428], "ζ = 3/2": [-28, 4, 20, 40, 44, 48, 50, 56, 58, 59, 61, 63, 64, 68, 81, 86, 90, 91, 91, 95, 98, 99, 101, 106, 112, 118, 120, 127, 128, 140, 144, 259, 260, 372, 372, 389, 391, 409, 410]}, "(ζ, ζ, 0)": {"ζ = 0": [-31, -24, 0, 0, 0, 38, 48, 48, 51, 51, 52, 52, 53, 64, 67, 71, 71, 82, 85, 98, 98, 104, 106, 106, 112, 133, 133, 136, 136, 137, 139, 265, 266, 373, 375, 375, 392, 413, 416], "ζ = 1/3*": [-24, -23, 20, 47, 47, 49, 52, 56, 58, 60, 64, 66, 75, 78, 78, 80, 84, 85, 88, 91, 93, 105, 105, 110, 111, 120, 120, 129, 129, 140, 140, 258, 258, 376, 376, 387, 387, 407, 408], "ζ = 1/2": [-28, 4, 20, 40, 44, 48, 50, 56, 58, 59, 61, 63, 64, 68, 81, 86, 90, 91, 91, 95, 98, 99, 101, 106, 112, 118, 120, 127, 128, 140, 144, 259, 260, 372, 372, 389, 391, 409, 410]}, "(0, 0, ζ)": {"ζ = 0": [-31, -31, 0, 0, 0, 38, 48, 48, 51, 51, 52, 52, 53, 64, 64, 67, 71, 71, 82, 98, 98, 104, 106, 106, 123, 133, 133, 136, 136, 137, 150, 265, 266, 373, 373, 375, 375, 416, 427], "ζ = 3/4*": [-32, -32, 15, 15, 37, 40, 41, 41, 49, 49, 52, 55, 55, 66, 66, 71, 72, 72, 87, 97, 98, 98, 106, 106, 119, 133, 133, 135, 135, 138, 147, 265, 266, 373, 373, 376, 376, 416, 427], "ζ = 3/2": [-33, -33, 28, 28, 29, 29, 41, 51, 51, 51, 54, 54, 60, 68, 68, 72, 72, 76, 82, 97, 97, 101, 106, 106, 108, 134, 134, 134, 134, 139, 144, 265, 266, 373, 373, 376, 376, 416, 428]}}, "density_of_states": {"bin_width_cm-1": 25, "percent_of_modes": [4, 8, 23, 16, 12, 12, 0, 0, 0, 0, 5, 0, 0, 0, 4, 6, 5, 0], "percent_imaginary": 4.4}, "mean_frequency_cm-1": null, "zero_point_energy_meV_per_atom": null, "vibrational_entropy_J_per_K_mol_atoms": null, "isochoric_heat_capacity_J_per_K_mol_atoms": null}, "structure": {"cell": {"a": 6.942, "c": 27.347}, "sites": [["Ba", "3a", 0, 0, 0], ["Ba", "6c", 0, 0, 0.2099], ["V", "6c", 0, 0, 0.4075], ["Se", "6c", 0, 0, 0.3251], ["Se", "18h", 0.1595, 0.8405, 0.1052]], "relaxed_in": "r²SCAN+rVV10", "starting_structure": "a calculated one from the Open Quantum Materials Database"}, "ground_state": {"method": "r²SCAN+rVV10", "program": "our DFT code", "energy_above_hull_meV_per_atom": 14, "magnetic_order": "none"}, "notes_on_the_results": {"notes": ["There are imaginary modes at 4 of the 4 wavevectors that were calculated. The lowest calculated mode is 33i cm⁻¹ at q = (0, 0, 3/2). It has 51% of its kinetic energy on Se and 49% on Ba, and moves the atoms mostly perpendicular to c. Ba moves furthest. So the crystal would distort at 0 K, unless zero-point motion prevents it. Heat can make such a structure stable, which harmonic phonons can't show.", "The sums over the modes don't count as values, since they need every mode to be real. With every imaginary mode, which is 4.4% of all, taken as a real one of the same size, the sums over the zone give a mean frequency of 137 cm⁻¹, a zero-point energy of 25.4 meV per atom, and at 298 K an entropy of 44.7 and a heat capacity of 23.5 J/(K·mol of atoms). The lowest gap in the spectrum runs from 150 to 258 cm⁻¹.", "The remaining notes are on the crystal's structure and ground state.", "At its size, the gap in r²SCAN+rVV10 is typically 20 to 40% too narrow, by our tests, and can be under half the real one."]}, "run_times": {"this_property": ["Our DFT code, r²SCAN+rVV10 single point, 45 runs: from 12 s (13 atoms, 200 k-points) to 2.1 min (26 atoms, 100 k-points) on 16 vCPUs, summing to 56 min.", "Our DFT code, r²SCAN DFPT permittivity and Born charges with their ground state (13 atoms, 108 k-points, further k-points of its own for the field's response): 57 s on 16 vCPUs (AMD EPYC).", "phonopy, phonon spectrum and thermal properties from given force constants (13 atoms): 7 s on 4 vCPUs (Intel Xeon).", "phonopy, phonon density of states from given force constants (13 atoms): 3 s on 4 vCPUs (Intel Xeon).", "phonopy, phonon dispersion from given force constants (13 atoms): 1 s on 4 vCPUs (Intel Xeon).", "Together these used 15 vCPU-hours."]}}